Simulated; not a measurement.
{"formula": "Rb2CrBr4Cl2", "space_group": "Cmme", "property": "electric field gradients and quadrupole couplings", "method": {"name": "r²SCAN+U+rVV10 (U = 1 eV on Cr)", "program": "dft", "known_error": "In our tests on 74 crystals, none a known magnet or with a U, 83 quadrupole couplings lay typically 10% from the measured ones, but small ones can be far off, and in four salts with nearly degenerate d orbitals Fe's Mössbauer splittings were mostly 1.6 to 3 times too large."}, "notes": ["The gradients are for atoms at rest. Vzz is the tensor's principal value of largest size. A coupling is the size of eQVzz/h, for the isotope's tabulated quadrupole moment Q (Stone, IAEA, INDC(NDS)-0833, 2021). A site's number counts its element's sites in the structure's order.", "The gradients are those of the magnetic state, whose order, uneven filling of the orbitals or slight distortion can give a site a gradient or an asymmetry that the structure's symmetry forbids. Where it makes a site's atoms differ, the largest is given. An NQR line leaves out the hyperfine field of that order, which would split it.", "The remaining notes are on the crystal's structure and ground state.", "In our tests on five chlorides and bromides, the gap in r²SCAN with a U was up to 1.5 eV too narrow.", "r²SCAN+U+rVV10 can choose the wrong magnetic order, or give one to a crystal that really has none."], "caution": "The crystal's structure or ground state is in some doubt; see the notes after the results.", "structure": {"cell": {"a": 9.763, "b": 10.902, "c": 9.697}, "sites": [["Rb", "4a", 0.25, 0, 0], ["Rb", "4b", 0.25, 0, 0.5], ["Cr", "4g", 0, 0.25, 0.2359], ["Br", "4g", 0, 0.25, 0.4956], ["Br", "4g", 0, 0.25, 0.9813], ["Br", "8n", 0.2458, 0.25, 0.7503], ["Cl", "8m", 0, 0.0341, 0.2399]], "relaxed_in": "r²SCAN+U+rVV10 (U = 1 eV on Cr)", "starting_structure": "a calculated one from the Alexandria database"}, "values": {"sites": {"Rb1": {"Vzz_1e21_V_per_m2": 1.95, "asymmetry": 0.09, "isotope": "87Rb", "quadrupole_coupling_size_MHz": 6.3, "highest_NQR_line_MHz": 3.15}, "Rb2": {"Vzz_1e21_V_per_m2": 0.34, "asymmetry": 0.25, "isotope": "87Rb", "quadrupole_coupling_size_MHz": 1.11, "highest_NQR_line_MHz": 0.559}, "Cr": {"Vzz_1e21_V_per_m2": -2.93, "asymmetry": 0.01, "isotope": "53Cr", "quadrupole_coupling_size_MHz": 10.6, "highest_NQR_line_MHz": 5.31}, "Br1": {"Vzz_1e21_V_per_m2": -22.6, "asymmetry": 0.69, "isotope": "79Br", "quadrupole_coupling_size_MHz": 169, "highest_NQR_line_MHz": 91.0}, "Br2": {"Vzz_1e21_V_per_m2": -28.7, "asymmetry": 0.13, "isotope": "79Br", "quadrupole_coupling_size_MHz": 214, "highest_NQR_line_MHz": 107}, "Br3": {"Vzz_1e21_V_per_m2": -25.8, "asymmetry": 0.62, "isotope": "79Br", "quadrupole_coupling_size_MHz": 193, "highest_NQR_line_MHz": 102}, "Cl": {"Vzz_1e21_V_per_m2": 11.4, "asymmetry": 0.02, "Vzz_axis": "along b (towards a neighbouring Cr)", "isotope": "35Cl", "quadrupole_coupling_size_MHz": 22.5, "highest_NQR_line_MHz": 11.2}}}, "ground_state": {"method": "r²SCAN+U+rVV10", "program": "dft", "energy_above_hull_meV_per_atom": 66, "magnetic_order": "antiferromagnetic"}, "notes_on_the_results": {"notes": ["Among the atoms of Cl, Vzz lies along 2 different directions.", "By Löwdin's projections, Cl's p orbital along the axis of Vzz holds 1.73 electrons, and the two across it 1.94 each on average. These counts move charge from anions to cations, so they compare only between sites with like neighbours, and to about 0.03 electron. In our tests such counts followed large changes of a gradient, but not always those of about 10%.", "The remaining notes are on the crystal's structure and ground state.", "The crystal's relaxation began in space group I4/mmm with 9 atoms in the primitive cell, and didn't keep that symmetry.", "The pattern of the opposed spins is in doubt, since the order that was lowest in rougher runs seems to lack a change of structure by which the ground state gained.", "Against the structure on which the magnetic orders were first compared, the lowest one's relaxation shifts atoms by up to 0.14 Å.", "The electrons with a U may settle in several states, and this is the lowest that a search found in this cell."]}, "run_times": {"this_property": ["r²SCAN+U+rVV10 single point with electric field gradients, 2 runs (36 atoms, spin-polarised): 67 s (72 k-points) and 2.5 min (120 k-points) on 16 vCPUs (Intel Xeon).", "r²SCAN+U+rVV10 single point (36 atoms, 128 k-points, spin-polarised): 84 s on 16 vCPUs (AMD EPYC).", "Together these used 81 vCPU-minutes."]}}